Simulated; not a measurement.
{"formula": "La2CuO4", "space_group": "I4/mmm", "property": "band gap", "method": {"name": "HSE06, without phonons or spin–orbit coupling", "program": "dft", "known_error": "In our tests on nine magnetic oxides of copper, HSE06's gap was always wider than the measured one, by 1.4 eV on average."}, "notes": ["Whether the gap is direct is judged in the zone of the magnetic cell, which is twice as large as the crystal's primitive cell and folds its bands.", "Excitations within a partly filled d shell can absorb light far below this gap.", "The remaining notes are on the crystal's structure and ground state.", "A measured crystal that otherwise matches it is reported with a distortion to a lower symmetry, which the calculated one lacks.", "r²SCAN can choose the wrong magnetic order, or give one to a crystal that really has none."], "caution": "The crystal's structure or ground state is in some doubt; see the notes after the results.", "values": {"band_gap_eV": 2.77, "gap_type": "indirect", "least_direct_gap_eV": 3.18, "sizes_of_the_largest_moments_within_atomic_spheres_μB": {"Cu": 0.68}}, "measured": ["Measured on La2CuO4 (Cmce): ordered moment 0.5 μB (for Cu, approximate value).", "Measured on La2CuO4 (Cmce): ordered moment 0.5 μB (for Cu, neutron diffraction)."], "structure": {"cell": {"a": 3.778, "c": 13.206}, "sites": [["La", "4e", 0, 0, 0.3613], ["Cu", "2a", 0, 0, 0], ["O", "4c", 0, 0.5, 0], ["O", "4e", 0, 0, 0.1849]], "relaxed_in": "r²SCAN", "starting_structure": "a calculated one from the Materials Project"}, "ground_state": {"method": "r²SCAN", "program": "dft", "energy_above_hull_meV_per_atom": 29, "band_gap_eV": 0.87, "magnetic_order": "antiferromagnetic"}, "notes_on_the_results": {"notes": ["The remaining notes are on the crystal's structure and ground state.", "The crystal lies 29 meV per atom above another structure of this formula, one from the Materials Project in space group I4/mmm too but with its atoms arranged differently."]}, "run_times": {"this_property": ["HSE06 single point with band energies (14 atoms, 36 k-points, bands at 6 k-points, spin-polarised): 2.6 min on 16 vCPUs (AMD EPYC)."]}}